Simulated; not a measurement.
{"formula": "Cu4AgAu5", "space_group": "P4/mmm", "property": "optical response and colour of a metal", "method": {"name": "r²SCAN", "program": "dft", "known_error": "In our tests on 21 metals, its reflectance near 633 nm missed the measured one by 4 percentage points in the median, but by 19 to 28 in copper, TiN and AuAl₂, and in an earlier test by 38 in VN."}, "notes": ["The spectrum is that of independent particles, without local fields or spin–orbit coupling. The free electrons' damping isn't calculated, but taken as 0.1 eV. The transitions between bands are smeared by 0.1 eV, and their lifetimes, which would smooth peaks and dips, are left out.", "A reflectance is a flat surface's at normal incidence, and the colour is that of its mirror reflection in daylight. They and ε are means over polarisations. The film is free-standing and has that mean ε, and the sunlight is AM1.5G. The sphere is far smaller than the wavelength, and a value for a range is a mean over photon energy.", "r²SCAN puts the filled d bands of Cu and Au too high, so any transitions from them begin too low, in a true metal by some tenths of an eV.", "The lowest plasmon is taken as the first energy at which ε₁ rises through zero with an ε₂ under 2, or under 5 if that zero is sharp."], "values": {"unscreened_plasma_energy_of_free_electrons_eV": 8.46, "least_unscreened_plasma_energy_over_polarisations_eV": 7.75, "polarisation_of_plasmon_and_onset": "across c", "lowest_plasmon_eV": null, "interband_onset_eV": null, "reflectance_percent": {"450 nm": 51, "550 nm": 63, "633 nm": 74, "650 nm": 78}, "permittivity_at_633_nm": {"ε1": -10, "ε2": 6.3}, "interband_ε2": {"0.5 eV": 22, "0.75 eV": 14, "1 eV": 7.1, "1.25 eV": 3.3, "1.5 eV": 2.0, "2 eV": 5.7, "3 eV": 7.0, "5 eV": 4.7}, "plasmonic_quality_−ε1/ε2_at_633_nm": 1.6, "colour_CIELAB": {"L*": 84, "a*": 3, "b*": 12, "C*": 12}, "sunlight_absorbed_by_an_opaque_piece_percent": 21, "daylight_through_a_10_nm_film_percent": 44, "width_of_hyperbolic_range_eV": 0.0, "absorption_of_a_small_sphere_in_water_um2_per_um3": {"400 to 700 nm": 30, "700 to 1350 nm": 1.3}, "mean_interband_ε2_from_800_to_2500_nm": 8.2}, "structure": {"cell": {"a": 2.879, "c": 18.207}, "sites": [["Cu", "2g", 0, 0, 0.211], ["Cu", "2g", 0, 0, 0.4037], ["Ag", "1a", 0, 0, 0], ["Au", "1d", 0.5, 0.5, 0.5], ["Au", "2h", 0.5, 0.5, 0.1153], ["Au", "2h", 0.5, 0.5, 0.3073]], "relaxed_in": "r²SCAN", "starting_structure": "a calculated one from the Alexandria database"}, "ground_state": {"method": "r²SCAN", "program": "dft", "energy_above_hull_meV_per_atom": 0, "magnetic_order": "none"}, "notes_on_the_results": {"notes": ["The free electrons' plasma energy is 8.46 eV (8.8 across c and 7.8 along c). The plasmon is given for light polarised across c, where the crystal conducts best. That polarisation's ε₁ first rises through zero at 6.59 eV, but with an ε₂ of 3.6 that is too damped to count as a plasmon. With such a loss a zero counts only if its width is under a fifth of its energy, and this one's width is more than that energy. That polarisation has no plasmon up to 23 eV.", "Up to 8 eV, the mean ε₂ of the transitions between bands has a local peak of 8.0 at 3.4 eV. For light polarised across c, the ε₂ of the transitions between bands is already over 1 at 0.3 eV, the lowest energy that is looked at, so no onset is given.", "At 633 nm, depending on the polarisation, it reflects 77% across c and 70% along c, a contrast of 7 points.", "The absorption of a small sphere of it in water has no strong, clear peak between 0.5 and 5 eV, but rises to 80 μm² per μm³ by 5 eV. The sphere's plasmon needs ε₁ near −3.5 and a small ε₂.", "From 5.28 eV to 6.58 eV, ε₁ is negative for one polarisation and positive for another. But to count as hyperbolic it has to be larger in size than ε₂ in both, and no such range is 0.05 eV wide. Within that stretch it comes nearest at 6.06 eV, where ε is −0.30 + 4.0i across c and 0.30 + 4.0i along c."]}, "run_times": {"this_property": ["r²SCAN single point with independent-particle optics (10 atoms, 484 k-points, 242-point k-mesh for the optics, 147 bands, k·p interpolation between the k-points): 3.0 min on 4 vCPUs (AMD EPYC)."]}}